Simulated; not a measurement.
{"series": "Al in place of Ru at the grain boundaries of RuAl (CsCl type)", "what_changes": "the boundary", "about": "These values are gathered from the members' own records, and the series may have further members that aren't given here. A pair of members is compared in the methods that have both. The methods disagree on it if two put it in opposite orders, each by more than any stated margin, and it's otherwise too close to tell if one is within that margin. Signs are counted likewise. A percentage is null where the mean size is within the margin. Agreement between methods doesn't show that they're right.", "quantities": [{"quantity": "segregation energy, in eV: the guest's lowest form at the boundary less its lowest in the bulk, so negative where it's bound", "methods_and_checks": ["r²SCAN relaxations, from a learned potential's search, with the other methods as single points on those structures, scaled to their own lattices. They're at 0 K, with one guest in a small periodic cell. A guest is kept to its named sort of site, in the bulk too, though it may prefer another. In our tests on 6 cases in conducting compounds, twice the area moved the lowest segregation energy by 0.03 eV on average (3% of the mean size, and at most 0.05 eV), and the change in the work of separation by 0.02 eV on average (2% of the mean size, and at most 0.03 eV). Harder searches on other potentials found a form over 0.05 eV lower, in the bulk or at the boundary, in 1 of 20 random cases, and on the faces in 1 of 20. The wider cells were of NiAl, RuAl and TiN, the searches were in those, ZrN and TaN, and neither had a silicide or an antisite. The perfect crystal's energy, from which a segregation energy counts, is corrected to a cell of 432 sites, by r²SCAN's change there, in every method. Too few measurements could be compared to pass or fail our segregation energies in conducting compounds. Against the only one, a loosely measured free energy in NiAl, r²SCAN bound the guest too strongly, by 438% of the measured size."], "members": [{"member": "Σ3 (112)[1-10] symmetric tilt boundary", "note": "In r²SCAN, at the boundary, the cell without the guest is magnetic, which may be an artefact.", "r²SCAN": -0.51, "PBEsol": -0.56, "RPBE": -0.51}, {"member": "Σ5 (210)[001] symmetric tilt boundary", "r²SCAN": -1.48, "PBEsol": -1.54, "RPBE": -1.44}, {"member": "Σ5 (310)[001] symmetric tilt boundary", "r²SCAN": -0.97, "PBEsol": -1.07, "RPBE": -0.98}, {"member": "Σ7 (321)[-111] symmetric tilt boundary", "r²SCAN": -0.47, "PBEsol": -0.52, "RPBE": -0.45}, {"member": "Σ3 (111)[1-10] symmetric tilt boundary", "r²SCAN": -0.4, "PBEsol": -0.51, "RPBE": -0.44}, {"member": "Σ9 (221)[1-10] symmetric tilt boundary", "r²SCAN": -0.7, "PBEsol": -0.78, "RPBE": -0.72}], "agreement": {"margin": 0.05, "all methods": {"on_each_member's_sign": {"agree": 6, "disagree": 0}, "on_each_pair's_order": {"agree": 12, "disagree": 0, "too_close_to_tell": 3}}, "PBEsol against r²SCAN": {"on_each_member's_sign": {"agree": 6, "disagree": 0}, "on_each_pair's_order": {"agree": 12, "disagree": 0, "too_close_to_tell": 3}, "mean_difference": -0.075, "mean_absolute_difference_as_percent_of_the_mean_size": 9.9, "mean_absolute_difference_in_changes_between_members_as_percent_of_their_mean_size": 6.6}, "RPBE against r²SCAN": {"on_each_member's_sign": {"agree": 6, "disagree": 0}, "on_each_pair's_order": {"agree": 13, "disagree": 0, "too_close_to_tell": 2}, "mean_difference": -0.00167, "mean_absolute_difference_as_percent_of_the_mean_size": 2.9, "mean_absolute_difference_in_changes_between_members_as_percent_of_their_mean_size": 7.5}}}, {"quantity": "change in the ideal work of separation, in eV for each guest, when the boundary is parted into two free faces, with the guest in its lowest form on or just under either face", "methods_and_checks": ["r²SCAN relaxations, from a learned potential's search, with the other methods as single points on those structures, scaled to their own lattices. They're at 0 K, with one guest in a small periodic cell. A guest is kept to its named sort of site, in the bulk too, though it may prefer another. In our tests on 6 cases in conducting compounds, twice the area moved the lowest segregation energy by 0.03 eV on average (3% of the mean size, and at most 0.05 eV), and the change in the work of separation by 0.02 eV on average (2% of the mean size, and at most 0.03 eV). Harder searches on other potentials found a form over 0.05 eV lower, in the bulk or at the boundary, in 1 of 20 random cases, and on the faces in 1 of 20. The wider cells were of NiAl, RuAl and TiN, the searches were in those, ZrN and TaN, and neither had a silicide or an antisite. Too few measurements could be compared to pass or fail our changes to cohesion in conducting compounds. r²SCAN had the right sign for 0 of 2 guests that mechanical tests find to strengthen NiAl's boundaries, or for 2 of 2 with the guest left where the cut finds it. No other compound was checked."], "members": [{"member": "Σ3 (112)[1-10] symmetric tilt boundary", "note": "In r²SCAN, at the boundary, the cell without the guest is magnetic, which may be an artefact. In r²SCAN, on the faces, the cell without the guest is magnetic, which may be an artefact.", "r²SCAN": -1.34, "PBEsol": -1.62, "RPBE": -1.28}, {"member": "Σ5 (210)[001] symmetric tilt boundary", "note": "In r²SCAN, on the faces, the cell without the guest is magnetic, which may be an artefact.", "r²SCAN": -0.65, "PBEsol": -0.67, "RPBE": -0.63}, {"member": "Σ5 (310)[001] symmetric tilt boundary", "note": "In r²SCAN, PBEsol and RPBE, on the faces, the cell without the guest is magnetic, and the guest can change its moments.", "r²SCAN": -1.2, "PBEsol": -1.12, "RPBE": -0.97}, {"member": "Σ7 (321)[-111] symmetric tilt boundary", "note": "In r²SCAN, on the faces, the cell without the guest is magnetic, which may be an artefact.", "r²SCAN": -1.05, "PBEsol": -1.33, "RPBE": -1.06}, {"member": "Σ3 (111)[1-10] symmetric tilt boundary", "note": "A form that counts on the faces moves three or more of the host's atoms by over 0.6 Å in this narrow cell, so its energy may depend on the coverage. In r²SCAN, PBEsol and RPBE, on the faces, the cell without the guest is magnetic, and the guest can change its moments. So its faces are metastable, and the value of a guest that disturbs them is unsure by up to about 0.8 eV. ", "r²SCAN": -1.6, "PBEsol": -2.16, "RPBE": -1.74}, {"member": "Σ9 (221)[1-10] symmetric tilt boundary", "note": "In r²SCAN, PBEsol and RPBE, on the faces, the cell without the guest is magnetic, and the guest can change its moments. So its faces are metastable, and the value of a guest that disturbs them is unsure by up to about 0.4 eV.", "r²SCAN": -1.35, "PBEsol": -2.05, "RPBE": -1.55}], "agreement": {"margin": 0.05, "all methods": {"on_each_member's_sign": {"agree": 6, "disagree": 0}, "on_each_pair's_order": {"agree": 13, "disagree": 1, "too_close_to_tell": 1}}, "PBEsol against r²SCAN": {"on_each_member's_sign": {"agree": 6, "disagree": 0}, "on_each_pair's_order": {"agree": 13, "disagree": 1, "too_close_to_tell": 1}, "mean_difference": -0.293, "mean_absolute_difference_as_percent_of_the_mean_size": 26.7, "mean_absolute_difference_in_changes_between_members_as_percent_of_their_mean_size": 95.3}, "RPBE against r²SCAN": {"on_each_member's_sign": {"agree": 6, "disagree": 0}, "on_each_pair's_order": {"agree": 13, "disagree": 1, "too_close_to_tell": 1}, "mean_difference": -0.00667, "mean_absolute_difference_as_percent_of_the_mean_size": 9.2, "mean_absolute_difference_in_changes_between_members_as_percent_of_their_mean_size": 48.0}}}]}